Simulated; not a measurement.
{"fragment": "Ru(PF2)2(PF3)2", "formula": "RuP4F10", "face": "Ru(0001)", "about": "Part of a network of reactions for the thermal atomic layer deposition of Ru on itself. The slab was cut from the crystal at rev-vdW-DF2's lattice (a = 2.711, c = 4.276 Å), and is 6.4 Å thick, with its lowest 50% of atoms held. In rev-vdW-DF2's tests of this slab with Cl, CO and an adatom, a finer k-mesh than the energies' moved an energy of adsorption by up to 0.01 eV (0.5%), a wider cell (where the site was the same) by 0.01 eV (0.6%), and more held layers by 0.07 eV (3.3%), where the percentages are of those energies' mean size.", "method": "Plane-wave PAW DFT. rev-vdW-DF2 made the structures and vibrations, from starts that learned potentials proposed, and r²SCAN+rVV10, optB88-vdW and RPBE are single points on those structures. optB88-vdW is close kin to rev-vdW-DF2, so their agreement shows little, and RPBE has no dispersion, so it binds large fragments too weakly. A star marks what is adsorbed. Each fragment is alone in its cell on a clean face, where a film that grows is crowded and rough. Energies are electronic, with no zero-point energy unless they say so. The slab is Ru100, with its lowest 50 atoms held, in a cell of 1.59 nm² by 25 Å, with a dipole correction. Its k-mesh is 2×2 shifted for structures and 3×3 shifted for energies, which are extrapolated from a Gaussian smearing of 0.2 eV. Each energy had a search for lower electronic states. rev-vdW-DF2's also tested for a magnet, and the other methods have spin only where it found one. Free molecules and solids were relaxed in rev-vdW-DF2 too, in cells and meshes of their own, and each method has one cutoff for them and the slab. Atoms count as bonded within 1.22 times the sum of their covalent radii plus 0.1 Å, and hollows of different stacking aren't told apart. Wavenumbers are with the slab held still, so by the reduced mass the stretch of a bond to one of its atoms is too low, by up to about half where that atom is much the lighter.", "search": "The learned potential PET-MAD relaxed 112 starts, which were made by docking it at random sites. It then tried 96 changes to the lowest. Another learned potential relaxed 144 more starts. DFT relaxed 4 of the proposed structures.", "known_errors": ["Against 9 binding energies of H, O and small molecules on Ru, Rh and Ir, derived from measurements, the mean absolute error was 0.33 eV (29% of the mean size) in rev-vdW-DF2, 0.49 (43%) in r²SCAN+rVV10, 0.33 (29%) in optB88-vdW and 0.29 (25%) in RPBE. In rev-vdW-DF2, all of them were too strong. RPBE's error is mostly that of NH₃ and two alkanes, which it binds too weakly or not at all. In rev-vdW-DF2, 7 differences between them of over 0.2 eV (0.61 on average) were 25% off, and 100% had the right sign. So rev-vdW-DF2 missed our pass mark (0.2 eV and 25%, with differences under 50% off and 85% right in sign). Trends between faces are barely tested. No measured case had a halogen, a precursor or a large ligand, or was on Mo or a compound.", "In all 26 whole reactions that were checked against tabulated enthalpies (of metal halides, carbonyls and RuO₄), all four methods put the way from the gaseous precursor to the film too far uphill, by a mean 1.6 to 1.9 eV a molecule (47% to 57% of the mean size). Their spread doesn't show this error, and how it's shared among the steps is unknown.", "A random 75 early fragments were searched again, about three times as hard and from another seed. In rev-vdW-DF2 that found a state over 0.1 eV lower (3% of a mean formation energy) in 6 of them, by at most 0.8 eV. The larger ones among them had had about 50 to 65 starts on PET-MAD, where later ones have 112."], "first_starts_that_became_something_else_on_PET-MAD": {"Ru(PF2)3(PF3)* + F*": 15, "Ru(PF2)(PF3)2* + PF2*": 10, "Ru(PF2)3F(PF3)*": 8, "Ru(PF2)(PF)(PF3)2* + F*": 6, "others": 28}, "formation_energy_eV": {"reaction": "Ru(solid) + 10 HF(g) + 4 PH3(g) → Ru(PF2)2(PF3)2* + 11 H2(g)", "rev-vdW-DF2": -10.61, "r²SCAN+rVV10": -11.95, "optB88-vdW": -11.03, "RPBE": -6.99, "range": "4.96 eV, 49% of their mean size (1.34 eV without RPBE)", "signs": "agree"}, "in_rev-vdW-DF2": {"bonded": "Ru to 3 Ru; P to 3 Ru; P to 2 Ru", "bonds_to_the_slab_Å": {"Ru1–Ru(s)": [2.64, 2.64, 3.06], "P11–Ru(s)": [2.33, 2.6, 2.84], "P14–Ru(s)": [2.3, 2.62]}, "own_bonds_Å": {"Ru1–P3": 2.23, "F2–P3": 1.57, "P3–F4": 1.57, "P3–F5": 1.57, "Ru1–P7": 2.2, "F6–P7": 1.58, "P7–F8": 1.57, "P7–F9": 1.59, "Ru1–P11": 2.43, "F10–P11": 1.62, "P11–F12": 1.63, "Ru1–P14": 2.39, "F13–P14": 1.65, "P14–F15": 1.61}, "bader_charge_e": -0.44, "bader_charges_e": {"Ru1": -0.01, "F2": -0.78, "P3": 2.44, "F4": -0.79, "F5": -0.79, "F6": -0.79, "P7": 2.39, "F8": -0.8, "F9": -0.81, "F10": -0.8, "P11": 1.33, "F12": -0.8, "F13": -0.8, "P14": 1.35, "F15": -0.79}, "work_function_eV": {"clean": 5.29, "with_it": 5.7}, "d_band_centre_of_the_bonded_atoms_when_clean_eV": -1.46, "largest_move_of_a_slab_atom_Å": 0.08, "wavenumbers_cm-1": "19 28 38 41 49 58 63 74 80 99 128 161 163 170 175 181 184 188 190 197 199 207 255 284 292 311 345 353 357 358 372 383 405 486 497 650 696 705 736 762 812 832 837 852 866", "poses_and_their_eV_above_it_on_the_structures_mesh": [["Ru to 3 Ru; P to 3 Ru; P to 2 Ru", 0.0], ["Ru to 3 Ru; P to 2 Ru; P to 3 Ru", 0.0], ["Ru to 3 Ru; P to 2 Ru (×2)", 0.04], ["Ru to 3 Ru; P to 1 Ru; P to 2 Ru", 0.26]], "structure_Å": "Ru1 0.00 0.00 2.21; F2 -1.27 0.94 5.11; P3 -1.29 -0.19 4.01; F4 -2.85 -0.30 3.82; F5 -1.08 -1.41 4.98; F6 1.80 0.82 4.83; P7 1.86 0.28 3.35; F8 2.85 -0.91 3.59; F9 2.95 1.33 2.82; F10 -1.75 2.70 3.02; P11 -0.50 2.37 2.04; F12 0.58 3.15 2.97; F13 -1.34 -3.02 2.63; P14 0.07 -2.38 2.05; F15 0.96 -2.98 3.25; Ru(s) -0.82 -1.09 -0.06; Ru(s) 1.89 -1.07 0.05; Ru(s) 0.58 1.25 -0.05; Ru(s) -2.14 1.18 0.05; Ru(s) -0.79 3.57 0.06; Ru(s) 0.55 -3.43 0.05"}, "run_times": ["a search for a fragment's poses with the learned potential PET-MAD (115 atoms): 1,567 s on 16 vCPUs (AMD EPYC).", "relaxations with a learned potential, and not DFT (115 atoms): 33 s on one shared H100.", "rev-vdW-DF2 relaxation of a slab, 5 runs (100 to 115 atoms): 82 to 747 s each on 16 vCPUs (AMD EPYC).", "rev-vdW-DF2 single point on a slab, with a search for lower electronic states, 4 runs (100 to 115 atoms): 47 to 1,447 s each on 16 vCPUs (AMD EPYC).", "r²SCAN+rVV10 single point on a slab, with a search for lower electronic states, 2 runs (100 to 115 atoms): 266 to 375 s each on 16 vCPUs (AMD EPYC).", "optB88-vdW single point on a slab, with a search for lower electronic states, 2 runs (100 to 115 atoms): 78 to 150 s each on 16 vCPUs (AMD EPYC).", "RPBE single point on a slab, with a search for lower electronic states, 2 runs (100 to 115 atoms): 54 to 141 s each on 16 vCPUs (AMD EPYC).", "rev-vdW-DF2 force constants of an adsorbate by finite differences in the DFT code, 3 runs (115 atoms): 1,420 to 1,469 s each on 16 vCPUs (AMD EPYC)."]}